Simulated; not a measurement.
{"step": "NH3* + O* → NH2* + OH*", "face": "Ir(100)", "about": "Part of a network of reactions for the thermal atomic layer deposition of Ir on itself. The slab was cut from the crystal at rev-vdW-DF2's lattice (a = 3.859 Å), and is 7.7 Å thick, with its lowest 60% of atoms held. In rev-vdW-DF2 its surface energy is 22% above that of the lowest face that was tried, (111). In rev-vdW-DF2's tests of this slab with Cl, CO and an adatom, a finer k-mesh than the energies' moved an energy of adsorption by up to 0.009 eV (0.5%), a wider cell (where the site was the same) by 0.02 eV (0.9%), and more held layers by 0.06 eV (3.3%), where the percentages are of those energies' mean size. This face is as it was cut. A real clean Ir(100) takes on a denser, nearly hexagonal top layer, which many adsorbates undo, and which wasn't calculated.", "method": "Plane-wave PAW DFT in our DFT code. rev-vdW-DF2 made the structures and vibrations, from starts that learned potentials proposed, and r²SCAN+rVV10, optB88-vdW and RPBE are single points on those structures. optB88-vdW is close kin to rev-vdW-DF2, so their agreement shows little, and RPBE has no dispersion, so it binds large fragments too weakly. A star marks what is adsorbed. Each fragment is alone in its cell on a clean face, where a film that grows is crowded and rough. Energies are electronic, with no zero-point energy unless they say so. The slab is Ir80, with its lowest 48 atoms held, in a cell of 1.19 nm² by 22.5 Å, with a dipole correction. Its k-mesh is 2×2 shifted for structures and 3×3 shifted for energies, which are extrapolated from a Gaussian smearing of 0.2 eV. Each energy had a search for lower electronic states. rev-vdW-DF2's also tested for a magnet, and the other methods have spin only where it found one. Wavenumbers are with the slab held still, so by the reduced mass the stretch of a bond to one of its atoms is too low, by up to about half where that atom is much the lighter. Reactants and products are each at their lowest found, and apart, from runs that aren't among those timed here. Atoms count as bonded within 1.22 times the sum of their covalent radii plus 0.1 Å, and hollows of different stacking aren't told apart.", "search": "The learned potential PET-MAD began 18 scans and 40 guesses with the bonds half made, and refined the lowest, which it also tried at 24 other places. Another learned potential climbed from 32 copies of the lowest tops. DFT tried 1 of the lowest paths, and a lower one may exist. Moves between sites and conformers are taken to be faster than the step. One calculator jumped between all these structures, which is the likely cause of any warning on its trajectory's energy.", "known_errors": ["Against 15 barriers of small molecules on Ru, Rh, Ir and NiAl, derived from measurements (three are those of functionals that match molecular beams, one of them RPBE), the mean absolute error was 0.41 eV (46% of the mean size) in rev-vdW-DF2, 0.50 (55%) in r²SCAN+rVV10, 0.35 (39%) in optB88-vdW and 0.16 (18%) in RPBE. On average rev-vdW-DF2 put the 7 from the gas 0.56 eV (77%) too low, the 5 splittings on the surface 0.29 eV (31%) too low and the 3 recombinations 0.28 eV (22%) too high. In rev-vdW-DF2, 29 differences between them of over 0.2 eV (0.87 on average) were 58% off, and 86% had the right sign. So rev-vdW-DF2 missed our pass mark (0.2 eV and 25%, with differences under 50% off and 85% right in sign). RPBE met it. Trends between faces are barely tested. No measured case had a halogen, a precursor or a large ligand, or was on Mo or a silicide.", "A random 162 steps were searched again on PET-MAD alone, about three times as hard and from another seed. In rev-vdW-DF2 its top was over 0.1 eV lower (about 14% of a typical barrier) in 24, and that much higher in 11. Only 10 of the lower ones were converged saddles that lead to the products, and those were at most 0.5 eV lower.", "As a test of the program alone, VASP made r²SCAN+rVV10 single points on the same structures for 1099 steps of smaller fragments without spin. Its barriers differed from our DFT code's by a mean 0.004 eV (0.6% of their mean size), and by at most 0.03."], "outcome": "The top is a saddle that was converged on DFT's forces, with a negative curvature along its mode. DFT relaxations from its two sides gave the structures before and after it. Those could stop at 0.05 eV/Å, so either may be a shelf and no true minimum.", "top_above_the_reactants_eV": {"rev-vdW-DF2": 0.52, "r²SCAN+rVV10": 0.5, "optB88-vdW": 0.52, "RPBE": 0.56, "range": "0.06 eV, 11% of their mean size (0.02 eV without RPBE)"}, "reaction_energy_eV": {"rev-vdW-DF2": -0.37, "r²SCAN+rVV10": -0.47, "optB88-vdW": -0.34, "RPBE": -0.26, "range": "0.21 eV, 58% of their mean size (0.13 eV without RPBE)", "signs": "agree"}, "rates": {"about": "By transition-state theory, at kT/h over the highest in free energy of the top and the two sides, with no tunnelling, diffusion or count of equivalent paths. Where two fragments meet, a constant is per site, and is to be multiplied by both coverages. The adsorbate's atoms vibrate harmonically on a rigid slab, with imaginary modes and those under 50 cm⁻¹ raised to that, which understates the entropy of what is loosely bound.", "°C": [200, 300, 400], "forward": {"rev-vdW-DF2_zero_point_change_to_the_top_eV": -0.07, "rev-vdW-DF2_prefactor_over_the_top_at_300_°C_per_s": "6.3e+11", "log10_rate_constant_per_s": {"rev-vdW-DF2": [7.0, 7.8, 8.4], "r²SCAN+rVV10": [7.1, 8.0, 8.6], "optB88-vdW": [6.9, 7.8, 8.4], "RPBE": [6.5, 7.5, 8.1], "range": [0.6, 0.5, 0.5], "range_without_RPBE": [0.2, 0.2, 0.2]}}, "backward": {"rev-vdW-DF2_zero_point_change_to_the_top_eV": -0.07, "rev-vdW-DF2_prefactor_over_the_top_at_300_°C_per_s": "1.3e+13", "log10_rate_constant_per_s": {"rev-vdW-DF2": [4.3, 5.9, 7.0], "r²SCAN+rVV10": [3.4, 5.1, 6.4], "optB88-vdW": [4.5, 6.1, 7.2], "RPBE": [5.0, 6.5, 7.5], "range": [1.6, 1.4, 1.1], "range_without_RPBE": [1.1, 1.0, 0.8]}}}, "in_rev-vdW-DF2": {"apart": {"NH3*": "N to 1 Ir", "O*": "O to 2 Ir", "NH2*": "N to 2 Ir", "OH*": "O to 2 Ir"}, "along_the_path": {"before": {"eV_against_the_top_on_the_structures_mesh": -0.69, "parting_N1–H4_Å": 1.03, "forming_H4–O5_Å": 1.98, "bonded": "N to 1 Ir; O to 2 Ir"}, "top": {"eV_against_the_top_on_the_structures_mesh": 0.0, "parting_N1–H4_Å": 2.44, "forming_H4–O5_Å": 0.98, "bonded": "N to 1 Ir; O to 2 Ir"}, "after": {"eV_against_the_top_on_the_structures_mesh": -0.83, "parting_N1–H4_Å": 3.34, "forming_H4–O5_Å": 0.98, "bonded": "N to 2 Ir; O to 2 Ir"}}, "at_the_top": {"bonds_to_the_slab_Å": {"N1–Ir(s)": [1.96], "O5–Ir(s)": [2.1, 2.11]}, "own_bonds_Å": {"N1–H2": 1.02, "N1–H3": 1.02, "H4–O5": 0.98}, "bader_charge_e": -0.62, "bader_charges_e": {"N1": -1.0, "H2": 0.39, "H3": 0.39, "H4": 0.56, "O5": -0.97}, "work_function_eV": {"clean": 5.81, "with_it": 5.28}, "d_band_centre_of_the_bonded_atoms_when_clean_eV": -2.02, "largest_move_of_a_slab_atom_Å": 0.1, "wavenumbers_cm-1": "156i 145 177 313 366 409 423 570 758 778 835 1470 3369 3481 3491", "structure_Å": "N1 0.00 0.00 1.98; H2 -0.59 0.75 2.34; H3 0.03 -0.81 2.60; H4 1.79 1.66 1.99; O5 1.84 2.56 1.61; Ir(s) 0.48 -0.18 0.09; Ir(s) 0.42 2.63 0.06; Ir(s) 3.28 2.58 0.08"}}, "notes_on_the_results": {"doubts": ["The minimum just before the top, with the reactants side by side, lies 0.19 eV below them apart, so the barrier from there is that much higher."]}, "run_times": ["a search for a fragment's poses with the learned potential PET-MAD (84 atoms): 128 s on 16 vCPUs (Intel Xeon).", "a search for a step's saddles with the learned potential PET-MAD (85 atoms): 1,569 s on 16 vCPUs (Intel Xeon).", "rev-vdW-DF2 search for a saddle and its ends in our DFT code, with the learned potential PET-MAD choosing the steps (85 atoms): 789 s on 16 vCPUs (AMD EPYC).", "rev-vdW-DF2 relaxation of a slab in our DFT code (80 atoms): 58 s on 16 vCPUs (Intel Xeon).", "rev-vdW-DF2 single point on a slab in our DFT code, with a search for lower electronic states, 3 runs (80 to 85 atoms): 42 to 446 s each on 16 vCPUs (AMD EPYC).", "r²SCAN+rVV10 single point on a slab in our DFT code, with a search for lower electronic states, 2 runs (80 to 85 atoms): 184 to 207 s each on 16 vCPUs (AMD EPYC).", "optB88-vdW single point on a slab in our DFT code, with a search for lower electronic states, 2 runs (80 to 85 atoms): 99 to 121 s each on 16 vCPUs (Intel Xeon).", "RPBE single point on a slab in our DFT code, with a search for lower electronic states, 2 runs (80 to 85 atoms): 84 to 95 s each on 16 vCPUs (Intel Xeon).", "searches for saddles and their ends with a learned potential, and not DFT (85 atoms): 19 s on one shared H100.", "rev-vdW-DF2 force constants of an adsorbate by finite differences in our DFT code (85 atoms): 839 s on 16 vCPUs (AMD EPYC)."]}